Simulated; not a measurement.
{"formula": "Na3CuTi2S6", "space_group": "C2/m", "property": "spin–orbit splittings at the band edges", "method": {"name": "r²SCAN with spin–orbit coupling", "program": "dft", "known_error": "In our tests on 11 semiconductors with no atom heavier than tellurium, r²SCAN's split-off energies were typically 5% under the measured ones (in Carrier and Wei, arXiv:cond-mat/0403409), while its gaps are usually too narrow, and its spin splittings have had only one test against measurement (Sakano et al., arXiv:1205.3005)."}, "notes": ["The bands, and so the gap, were made self-consistent with spin–orbit coupling, with no atom moved.", "The crystal has an inversion, which with time reversal keeps every level twofold, so no band's spins are split.", "Coordinates of k are in the reciprocal axes of the conventional cell.", "The remaining notes are on the crystal's structure and ground state.", "r²SCAN puts Cu's and Ag's filled d levels too high, so such a compound's gap is typically 0.6 to 1.1 eV too narrow, and can close."], "structure": {"cell": {"a": 6.251, "b": 10.856, "c": 6.805, "beta": 107.82}, "sites": [["Na", "2a", 0, 0, 0], ["Na", "4g", 0, 0.3384, 0], ["Cu", "2d", 0, 0.5, 0.5], ["Ti", "4h", 0, 0.168, 0.5], ["S", "4i", 0.2247, 0, 0.7063], ["S", "8j", 0.2424, 0.3271, 0.7086]], "relaxed_in": "r²SCAN", "starting_structure": "a calculated one from the Alexandria database"}, "values": {"r²SCAN_gap_without_the_coupling_eV": 0.49, "r²SCAN_gap_with_the_coupling_eV": 0.49, "valence_top_at": "zone-boundary point k = (0, 1, 0)", "conduction_bottom_at": "zone-boundary point k = (0, 1, 0)", "valence_spin_splitting_meV": 0, "valence_spin_splitting_coefficient_α_eV_Å": 0, "conduction_spin_splitting_meV": 0, "conduction_spin_splitting_coefficient_α_eV_Å": 0}, "ground_state": {"method": "r²SCAN", "program": "dft", "energy_above_hull_meV_per_atom": 57, "magnetic_order": "none"}, "notes_on_the_results": {"notes": ["Without the coupling, neither edge is a threefold level that lies clear of the other bands, so no split-off energy is given."]}, "run_times": {"this_property": ["r²SCAN+SOC single point with band energies (12 atoms, 80 k-points, with a search for the band edges over many further k-points): 46 s on 16 vCPUs (Intel Xeon)."]}}